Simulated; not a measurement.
{"formula": "Li2BeF4", "space_group": "R-3", "property": "effective masses", "method": {"name": "r²SCAN without spin–orbit coupling or phonons, as the bare bands' conductivity masses, averaged over each edge's carriers at 300 K", "program": "The DFT code and BoltzTraP2 26.3.1", "known_error": "We have no test on bands as narrow as its holes', whose masses depend strongly on the functional, and whose real carriers often hop as small polarons, while in our tests the electrons' masses of 12 semiconductors were 8% off HSE06's."}, "notes": ["A carrier's mass is the harmonic mean over directions.", "The distance to the next band is the least at one k-point, among the states within 0.1 eV of the edge.", "Coordinates of k are in the reciprocal axes of the conventional cell.", "The remaining notes are on the crystal's structure and ground state.", "The gap of a halide in r²SCAN is typically 25 to 35% too narrow, by our tests."], "structure": {"cell": {"a": 13.257, "c": 8.856}, "sites": [["Li", "18f", 0.0168, 0.2078, 0.0851], ["Li", "18f", 0.0209, 0.2148, 0.4183], ["Be", "18f", 0.0157, 0.2122, 0.7504], ["F", "18f", 0.0057, 0.3237, 0.7512], ["F", "18f", 0.0762, 0.2046, 0.8963], ["F", "18f", 0.0827, 0.21, 0.6067], ["F", "18f", 0.1055, 0.2158, 0.2521]], "relaxed_in": "r²SCAN", "starting_structure": "a measured one from the Crystallography Open Database"}, "values": {"electron_mass_mₑ": 0.77, "electron_masses_by_direction_mₑ": {"in the ab plane": 0.77, "along c": 0.76}, "electron_density_of_states_mass_mₑ": 0.76, "effective_density_of_conduction_states_at_300_K_per_cm3": 1.7e+19, "conduction_bottom_at": "Γ", "distance_to_the_next_conduction_band_eV": 1.96, "hole_mass_mₑ": 15, "hole_masses_by_direction_mₑ": {"in the ab plane": 41, "along c": 6.4}, "hole_density_of_states_mass_mₑ": 21, "effective_density_of_valence_states_at_300_K_per_cm3": 2.5e+21, "valence_top_at": "near k = (0, 0, 0.29)", "distance_to_the_next_valence_band_eV": 0.0}, "ground_state": {"method": "r²SCAN", "program": "dft", "energy_above_hull_meV_per_atom": 0, "magnetic_order": "none"}, "notes_on_the_results": {"notes": ["The valence band comes within 0.02 eV of its top at Γ too."]}, "run_times": {"this_property": ["r²SCAN single point with band energies, 5 runs (42 atoms, 3×3×3 k-mesh): from 8 s (bands at 23 k-points) to 38 s (bands at 320 k-points) on 16 vCPUs (AMD EPYC), summing to 2.4 min.", "r²SCAN single point with band energies (42 atoms, 3×3×3 k-mesh, bands at 1 k-point): 12 s on 4 vCPUs (AMD EPYC).", "BoltzTraP2, band interpolation and Boltzmann transport (42 atoms, 17 bands, 439 irreducible k-points): 9 s on 4 vCPUs (AMD EPYC).", "Together these used 40 vCPU-minutes."]}}